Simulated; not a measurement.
{"material": "rutile TiO₂ with 2 Al for Ti and 1 Mo for Ti in 16 formula units, in the lowest arrangement found, stress-free", "wanted": "its permittivity, soft modes and gap, as a capacitor's dielectric", "series": ["rutile TiO₂ with 2 Al for Ti in 16 formula units, made neutral, in the lowest arrangement found, stress-free: what makes it neutral changes", "rutile TiO₂ with n times 2 Al for Ti and 1 Mo for Ti, in the lowest arrangement found, stress-free: the share changes", "rutile TiO₂ with 2 M for Ti and 1 Mo for Ti in 16 formula units, in the lowest arrangement found, stress-free: M changes", "rutile TiO₂ with 2 Al for Ti and 1 M for Ti in 16 formula units, in the lowest arrangement found, stress-free: M changes"], "method": "Plane-wave PAW DFT in VASP 6.6.1 (a patched build, r10), at 0 K and without spin, in a neutral periodic cell, Ti₁₃Al₂MoO₃₂. It has a cutoff of 600 eV, mostly the GW potentials, a correction for Pulay stress, and 8 k-points, moved a quarter of a step off Γ. The learned potential PET-MAD relaxed all 27 distinct arrangements of the added and missing atoms. It then searched for distortions from 201 shaken starts, and PBEsol relaxed its lowest 3 minima and went on from the lowest. The arrangements had two searches, of which the second and longer favoured symmetric ones, and replaced the first only if PBEsol put it 3 meV per formula unit lower. Each functional relaxed the atoms and the lattice itself, and went on downhill wherever a vibration at Γ was unstable, alone or with a strain, whose stiffness was taken from the learned potential. So only distortions with this cell's period were tried. Force constants are by central differences: along all 141 directions in PBEsol, and along the soft and polar ones (15 in r²SCAN+rVV10 and 18 in the LDA) in the others, with PBEsol's between the rest. Optical permittivities and Born charges are by perturbation theory, which VASP doesn't have for meta-GGAs. So each permittivity that is labelled r²SCAN+rVV10 has that functional's structure and forces, but PBEsol's optical part and Born charges on that structure. For fields of 1 MV/cm, the atoms are relaxed at fixed strain under the field's forces on their zero-field Born charges, with the symmetry that the field leaves. Gaps are on a finer mesh through Γ. A hybrid's is for the r²SCAN+rVV10 structure, as PBEsol's gap there plus the hybrid's change from it on a coarse mesh. The dielectric-dependent hybrid is PBE0 with its share of exact exchange set to 1 over PBEsol's mean optical permittivity there.", "definitions": "Permittivities are relative and at fixed strain, for one domain with classical ions at 0 K, and have no part from moving walls, hopping defects or carriers. a, b and c are the conventional axes of the ideal rutile structure, as this cell deforms them. Where it shears them, values along a, b and c are along the three perpendicular directions that lie nearest to them. A mean is a third of the trace. A numerical range is for every force constant being 0.1 eV/Å² stiffer or softer, and a permittivity is given as over a value where a direction that carries a dipole is too flat to resolve. The permittivity between two fields is the change in electric displacement over the change in field, each applied to the relaxed cell. An axis's soft mode is the lowest transverse vibration that gives at least a tenth of the ions' permittivity along it, or else the one that gives most. Where several give about a tenth, a slight change in the forces can change which that is. A negative frequency is an imaginary one. A polar distortion is one that allows a polarisation which the ions on their ideal sites wouldn't, and may be only a dopant's off-centring. Shifts are from the nearest ideal sites, less the anions' mean shift. Their polarisation has no part from the electrons, and includes that of the atoms that move around a dopant or vacancy, which isn't ferroelectricity. Space groups hold within 0.012 Å, and coordinations are Hoppe's effective ones. A cell's framework is the bonds of the cations on Ti's sites, up to 1.3 times each one's mean length. The cell counts as its phase while it keeps most of the ideal framework's bonds, gains few others, and keeps roughly its shape, so it may be tilted, distorted, or rebuilt around a dopant.", "known_errors": ["Against measurements, where the first method is judged by marks that were set beforehand. In these checks alone, a cell with any polar distortion counts as having a 1/ε of 0, since none of the measured crystals is ferroelectric.", "1/ε of rutile, anatase, SnO₂ and GeO₂ at room temperature, in r²SCAN+rVV10, PBEsol and the LDA: 7 values are off by a mean 27%, 31% and 21%, or with signs −23%, −31% and −19% (mark 20%). That misses.", "1/ε of rutile, titanates and BaZrO₃ under 50 K, in r²SCAN+rVV10, PBEsol and the LDA: 6 values are off by a mean 32%, 49% and 31%, or with signs −27%, −49% and −2.7% (mark 20%). That misses.", "1/ε between undoped oxides or their axes, in r²SCAN+rVV10, PBEsol and the LDA: 20 changes are off by 23%, 24% and 26% of their mean size (mark 50%); the sign is right in 20, 20 and 20 of 20 (mark 80%). That passes. Scored again afterwards, with each polar cell's own permittivity: 20 changes are off by 24%, 26% and 26% of their mean size; the sign is right in 20, 19 and 20 of 20.", "1/ε with doping or alloying, in rutile, perovskites and MgO, where Al in rutile has only a sign, in r²SCAN+rVV10, PBEsol and the LDA: 7 changes are off by 132%, 122% and 136% of their mean size (mark 50%); the sign is right in 8, 5 and 7 of 10 (mark 80%). That misses. Scored again afterwards, with each polar cell's own permittivity: 7 changes are off by 62%, 72% and 63% of their mean size; the sign is right in 8, 6 and 7 of 10.", "SrTiO₃'s permittivity between ±1 MV/cm at room temperature, from a fit that is probably extrapolated, and which of two directions in rutile a field lowers more, in r²SCAN+rVV10, PBEsol and the LDA: 1 value is off by 39%, 54% and 17%, or with signs 39%, 54% and 17% (mark 30%); the sign is right in 1, 1 and 1 of 1 (mark 100%). That misses.", "Undoped oxides' soft modes at room temperature, in r²SCAN+rVV10, PBEsol and the LDA: 11 values are off by a mean 17%, 27% and 15%, or with signs −14%, −27% and −9% (mark 15%). That misses.", "Undoped oxides' lattice constants at room temperature, in r²SCAN+rVV10, PBEsol and the LDA: 12 values are off by a mean 0.2%, 0.3% and 1.2%, or with signs −0.2%, −0.3% and −1.2% (mark 0.5%). That passes.", "Undoped oxides' optical permittivity, which for the first method is PBEsol's on its structure, in r²SCAN+rVV10, PBEsol and the LDA: 7 values are off by a mean 15%, 16% and 15%, or with signs 15%, 16% and 15% (mark 10%). That misses.", "Undoped oxides' gaps, mostly optical ones, in HSE06, the dielectric-dependent hybrid, r²SCAN+rVV10, PBEsol and the LDA: 18 values are off by a mean 8%, 6%, 29%, 42% and 40%, or with signs −2.6%, 3.0%, −29%, −42% and −40% (mark 10%); 11 changes are off by 38%, 20%, 38%, 48% and 43% of their mean size (mark 50%); the sign is right in 10, 11, 10, 9 and 10 of 11 (mark 80%). That passes.", "Undoped rutile TiO₂ is much too soft here. Its permittivity in r²SCAN+rVV10 is about 270 along a and 440 along c, against a measured 90 and 167 at room temperature, and 115 and 251 at 4 K (Samara and Peercy). So it probably turns polar too readily with strain or dopants. In PBEsol even the stress-free crystal distorts, by its vibration at (½, ½, ¼), which the real one doesn't.", "A ferroelectric cell's permittivity is that of one frozen domain. So a dopant or strain that makes it more polar can lower it here, and yet raise it at room temperature, by bringing the Curie point nearer. No such permittivity has a check against measurements.", "A finer k-mesh moved a soft mode's force constant by up to 0.1 eV/Å² in rutile, anatase and SrTiO₃, which is about 3% of a permittivity of 100, and 30% of one of 1,000. Equivalent axes can differ by as much. Four cases were repeated whole on finer meshes, which moved their gaps by under 1%.", "In the first 63 repeats in Quantum ESPRESSO, with other potentials, PBEsol's 1/ε differed by a median 3%. Soft crystals differed more: KTaO₃'s permittivity was about 330 here and 2,500 there, and BaO's 109 and 75.", "A doped cell is one arrangement, and not an average over them. So the arrangement, and the cell's shape, can decide the sign of a change, and of a trend with the share.", "The learned potential slightly favours polar forms. Of the first 135 cells that were searched again from another seed, two ended lower, by 1 and 4 meV per formula unit. "], "doubts": ["Some of these results are doubtful; see the notes after them."], "static_permittivity_along_a_b_c": {"r²SCAN+rVV10": [207, 207, 189], "PBEsol": [221, 221, 313], "LDA": [168, 168, 184]}, "mean_static_permittivity": {"r²SCAN+rVV10": 201, "PBEsol": 251, "LDA": 173}, "principal_static_permittivities": {"r²SCAN+rVV10": [181, 204, 219], "PBEsol": [192, 247, 316], "LDA": [117, 184, 219]}, "optical_permittivity_along_a_b_c": {"PBEsol on the r²SCAN+rVV10 structure": [6.8, 6.8, 8.04], "PBEsol": [6.76, 6.76, 8.04], "LDA": [6.88, 6.88, 8.17]}, "along c (the most polarisable axis in PBEsol)": {"static_permittivity's_numerical_range": {"r²SCAN+rVV10": [179, 201], "PBEsol": [284, 352], "LDA": [175, 194]}, "permittivity_between_fields_of_±1_MV_per_cm": {"r²SCAN+rVV10": 171, "PBEsol": 233, "LDA": 168}, "polarisation_gained_in_each_field_uC_per_cm2": {"r²SCAN+rVV10": [16.29, 13.8], "PBEsol": [24.25, 16.77], "LDA": [15.66, 13.98]}, "energy_stored_in_each_field_J_per_cm3": {"r²SCAN+rVV10": [7.93, 6.41], "PBEsol": [10.78, 7.25], "LDA": [7.57, 6.56]}}, "soft_mode_along_a_b_c_per_cm": {"r²SCAN+rVV10": [49, 49, 83], "PBEsol": [80, 80, 66], "LDA": [48, 48, 95]}, "its_share_of_the_ions'_permittivity": {"r²SCAN+rVV10": [0.15, 0.15, 0.18], "PBEsol": [0.13, 0.13, 0.45], "LDA": [0.3, 0.3, 0.22]}, "the_cell's_lowest_and_highest_optical_vibration_per_cm": {"PBEsol": [54, 847]}, "gap_eV": {"r²SCAN+rVV10": 2.02, "PBEsol": 1.73, "LDA": 1.65, "HSE06": 3.04, "dielectric-dependent hybrid": 2.87}, "dielectric-dependent_hybrid's_share_of_exact_exchange": 0.139, "space_group": {"r²SCAN+rVV10": "Cm, with a polar distortion", "PBEsol": "Cm, with a polar distortion", "LDA": "Fmm2, whose arrangement is itself polar"}, "a_b_c_A": {"r²SCAN+rVV10": [4.572, 4.572, 2.936], "PBEsol": [4.583, 4.583, 2.927], "LDA": [4.541, 4.541, 2.906]}, "angles_deg": {"r²SCAN+rVV10": [90.0, 90.0, 90.4], "PBEsol": [90.0, 90.0, 90.4], "LDA": [90.0, 90.0, 90.4]}, "volume_per_formula_unit_A3": {"r²SCAN+rVV10": 30.69, "PBEsol": 30.73, "LDA": 29.96}, "mean_polar_shift_of_Ti_along_a_b_c_A": {"r²SCAN+rVV10": [-0.005, -0.005, -0.022], "PBEsol": [-0.007, -0.007, -0.028], "LDA": [0.0, 0.0, -0.015]}, "polarisation_of_the_ions'_shifts_by_formal_charges_uC_per_cm2": {"r²SCAN+rVV10": 6.3, "PBEsol": 7.3, "LDA": 3.8}, "what_explains_them_in_r²SCAN+rVV10": {"by_element": {"Ti": {"mean_bond_A": 1.945, "shortest_bond_A": 1.811, "coordination": 5.8, "largest_shift_A": 0.22, "mean_PBEsol_born_charge_along_a_b_c_e": [5.88, 5.88, 7.37]}, "Al": {"mean_bond_A": 1.914, "shortest_bond_A": 1.889, "coordination": 6.0, "largest_shift_A": 0.05, "mean_PBEsol_born_charge_along_a_b_c_e": [3.81, 3.81, 3.64]}, "Mo": {"mean_bond_A": 1.903, "shortest_bond_A": 1.827, "coordination": 5.7, "largest_shift_A": 0.09, "mean_PBEsol_born_charge_along_a_b_c_e": [8.36, 8.36, 7.78]}, "O": {"largest_shift_A": 0.08, "mean_PBEsol_born_charge_along_a_b_c_e": [-2.89, -2.89, -3.46]}}, "framework's_bonds": {"ideal": 96, "lost": 0, "new": 0}, "valence_edge": {"over_the_mean_potential_at_the_oxygen_cores_eV": 122.82, "elements'_shares": {"O": 0.98}}, "conduction_edge": {"over_the_mean_potential_at_the_oxygen_cores_eV": 124.84, "elements'_shares": {"Ti": 0.43, "Mo": 0.41, "O": 0.16}}}, "changes": {"from": "rutile TiO₂, stress-free", "1000 over the mean static permittivity": {"r²SCAN+rVV10": 1.9, "PBEsol": 1.9, "LDA": 1.7, "methods_agree_on_the_sign": "yes"}, "the permittivity between fields of ±1 MV/cm along the most polarisable axis": {"r²SCAN+rVV10": -133.0, "PBEsol": -182.0, "LDA": -104.0, "methods_agree_on_the_sign": "yes"}, "the gap, in eV": {"r²SCAN+rVV10": -0.19, "PBEsol": -0.14, "LDA": -0.19, "HSE06": -0.36, "dielectric-dependent hybrid": -0.13, "methods_agree_on_the_sign": "yes"}}, "r²SCAN+rVV10_structure": {"cell_A": [[4.557, 4.557, 5.873], [4.556, 4.556, -5.871], [-4.588, 4.588, -5.872]], "fractional_positions": {"Ti": "0.1246 0.3763 0.9977; 0.0006 0.0003 0.0001; 0.3592 0.1417 0.9667; 0.1257 0.8779 0.5000; 0.3604 0.6164 0.5000; 0.6220 0.3657 0.5000; 0.4838 0.0114 0.5000; 0.8845 0.1362 0.5000; 0.2505 0.7504 0.0003; 0.6268 0.8741 0.0023; 0.5005 0.5004 0.9999; 0.8925 0.6085 0.0333; 0.7503 0.2507 0.9997", "Al": "0.9986 0.4998 0.5000; 0.2471 0.2534 0.5000", "Mo": "0.7407 0.7525 0.5000", "O": "0.1019 0.1003 0.5000; 0.2177 0.2823 0.6876; 0.4686 0.0316 0.6933; 0.0301 0.4699 0.3124; 0.1000 0.5963 0.0025; 0.2752 0.2249 0.3067; 0.1539 0.1518 0.0006; 0.3487 0.3472 0.0001; 0.5975 0.0988 0.9975; 0.0284 0.9730 0.8041; 0.2781 0.7226 0.8040; 0.1476 0.6502 0.5000; 0.3506 0.8452 0.5000; 0.5273 0.4726 0.8034; 0.2239 0.7760 0.1966; 0.3999 0.3988 0.5000; 0.6002 0.5984 0.5000; 0.7776 0.2231 0.8034; 0.4742 0.5265 0.1966; 0.6543 0.1491 0.5000; 0.8487 0.3515 0.5000; 0.7243 0.2771 0.1959; 0.9741 0.0266 0.1960; 0.7319 0.7695 0.6967; 0.9714 0.5293 0.6916; 0.5351 0.9662 0.3033; 0.4021 0.9030 0.9980; 0.7798 0.7209 0.3084; 0.6534 0.6524 0.9994; 0.8486 0.8474 0.9999; 0.9041 0.4010 0.0020; 0.9032 0.9011 0.5000"}}, "notes_on_the_results": {"doubts": ["The cell has a polar distortion in r²SCAN+rVV10 and PBEsol but not in the LDA, so their static permittivities may lie on opposite sides of a polar instability.", "In r²SCAN+rVV10 and PBEsol the cell is polar, so its permittivity may be a frozen ferroelectric's, and far from that at room temperature."]}, "run_times": ["a search with the learned potential PET-MAD, 3 runs (48 atoms): 190 to 263 s each on 16 vCPUs (AMD EPYC).", "a search with the learned potential PET-MAD, 3 runs (48 atoms): 229 to 387 s each on 32 vCPUs (AMD EPYC).", "PBEsol relaxation in VASP, 17 runs (48 atoms): 96 to 1,250 s each on 32 vCPUs (AMD EPYC, Intel Xeon).", "PBEsol forces on displaced atoms in VASP, 16 runs (48 atoms): 1,098 to 2,315 s each on 32 vCPUs (AMD EPYC, Intel Xeon).", "r²SCAN+rVV10 relaxation in VASP, 4 runs (48 atoms): 394 to 1,426 s each on 32 vCPUs (AMD EPYC).", "PBEsol permittivity and Born charges by perturbation theory in VASP, 3 runs (48 atoms): 1,712 to 2,849 s each on 32 vCPUs (AMD EPYC, Intel Xeon).", "r²SCAN+rVV10 forces on displaced atoms in VASP, 8 runs (48 atoms): 897 to 1,674 s each on 32 vCPUs (AMD EPYC, Intel Xeon).", "r²SCAN+rVV10 relaxation under constant forces in VASP, 5 runs (48 atoms): 1,424 to 2,343 s each on 32 vCPUs (AMD EPYC, Intel Xeon).", "r²SCAN+rVV10 levels on a fine mesh in VASP (48 atoms): 1,135 s on 32 vCPUs (AMD EPYC).", "PBEsol relaxation under constant forces in VASP, 2 runs (48 atoms): 718 to 889 s each on 32 vCPUs (Intel Xeon).", "PBEsol levels on a fine mesh in VASP, 4 runs (48 atoms): 497 to 1,120 s each on 32 vCPUs (AMD EPYC, Intel Xeon).", "LDA relaxation in VASP, 3 runs (48 atoms): 207 to 1,054 s each on 32 vCPUs (AMD EPYC).", "LDA forces on displaced atoms in VASP, 4 runs (48 atoms): 533 to 933 s each on 32 vCPUs (AMD EPYC, Intel Xeon).", "LDA permittivity and Born charges by perturbation theory in VASP (48 atoms): 6,567 s on 32 vCPUs (Intel Xeon).", "LDA relaxation under constant forces in VASP, 2 runs (48 atoms): 649 to 801 s each on 32 vCPUs (AMD EPYC, Intel Xeon).", "LDA levels on a fine mesh in VASP (48 atoms): 626 s on 32 vCPUs (AMD EPYC).", "HSE06 single point in VASP, 3 runs (48 atoms): 1,162 to 1,956 s each on 32 vCPUs (AMD EPYC).", "dielectric-dependent hybrid single point in VASP (48 atoms): 1,474 s on 32 vCPUs (AMD EPYC)."]}